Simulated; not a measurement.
{"formula": "LaAg5Te4", "space_group": "Immm", "property": "band gap", "method": {"name": "HSE06, without phonons or spin–orbit coupling, but for the values that name the coupling", "program": "dft", "known_error": "In our tests on 80 compounds of Cu or Ag, HSE06 missed the measured gap by 0.35 eV on average, and was usually too narrow."}, "notes": ["The change that spin–orbit coupling makes to the gap is from HSE06 made self-consistent with it.", "The remaining notes are on the crystal's structure and ground state.", "The ground state's two gaps alone don't show whether spin–orbit coupling has inverted the bands."], "structure": {"cell": {"a": 4.549, "b": 8.395, "c": 14.483}, "sites": [["Ag", "2a", 0, 0, 0], ["Ag", "8l", 0, 0.19, 0.3138], ["La", "2d", 0.5, 0, 0.5], ["Te", "4h", 0, 0.2752, 0.5], ["Te", "4j", 0.5, 0, 0.2699]], "relaxed_in": "r²SCAN+rVV10", "starting_structure": "a calculated one from the Alexandria database"}, "values": {"band_gap_eV": 0.64, "gap_type": "direct", "valence_top_at": "Γ", "conduction_bottom_at": "Γ", "least_direct_gap_eV": 0.64, "band_gap_with_spin_orbit_eV": 0.5, "least_direct_gap_with_spin_orbit_eV": 0.5}, "ground_state": {"method": "r²SCAN+rVV10", "program": "dft", "energy_above_hull_meV_per_atom": 84, "band_gap_eV": 0.23, "band_gap_with_spin_orbit_eV": 0.13, "magnetic_order": "none"}, "run_times": {"this_property": ["HSE06 single point with band energies, 6 runs (10 atoms): from 21 s (16 k-points, bands at 3 k-points) to 38 s (48 k-points, bands at 4 k-points) on 16 vCPUs (AMD EPYC), summing to 3.0 min.", "HSE06 single point, 3 runs (10 atoms): from 27 s (16 k-points) to 80 s (48 k-points) on 16 vCPUs (AMD EPYC), summing to 2.5 min.", "HSE06+SOC single point (10 atoms, 36 k-points): 2.4 min on 16 vCPUs (AMD EPYC).", "HSE06+SOC single point with band energies (10 atoms, 36 k-points, bands at 5 k-points): 3.1 min on 32 vCPUs (AMD EPYC).", "Together these used 3.7 vCPU-hours."]}}